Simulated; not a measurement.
{"formula": "Cr(PO4)F", "space_group": "P-1", "property": "magnetic ground state among collinear orders", "method": {"name": "r²SCAN+U (U = 1 eV on Cr)", "program": "dft", "known_error": "On oxides and halides with a U in our tests, it told rightly whether a magnet has a net moment or is an antiferromagnet in 158 of 184, missed measured ordered moments by 0.3 μB on average, and gave an order to 10 of 11 that really have none. Its competing phases and elements may have used any of our builds. Put on one zero, their energies agreed within 0.13 meV per atom in nine of ten, but about one magnetic run in fifty ended in another state."}, "notes": ["The moments are spins alone, and a site's is that within a sphere whose radius is about 0.4 of its atom's shortest bond.", "A label such as Cr1 counts that element's sites, in the structure's order."], "caution": "Some of these results are doubtful; see the notes after them.", "values": {"magnetic_order": "ferromagnetic", "kind_of_order_is_decided_in_this_method": true, "net_moment_μB_per_formula_unit": 2.0, "magnetisation_T": 0.29, "site_moments_μB": {"Cr1": 1.79, "Cr2": 1.77, "O1": -0.03, "O2": -0.05, "O3": -0.03, "O4": -0.05, "F": 0.04}, "list_of_orders": [{"order": "parallel spins", "energy_meV_per_magnetic_atom": 0}, {"order": "spins opposed in all of the Cr1–Cr2 pairs at 3.58 Å, all of the Cr1–Cr1 pairs at 5.06 Å and all at 5.09 Å", "energy_meV_per_magnetic_atom": 4.8}, {"order": "spins opposed in all of the Cr1–Cr2 pairs at 3.58 Å, all of the Cr1–Cr1 pairs at 5.06 Å and none at 5.09 Å", "energy_meV_per_magnetic_atom": 5.1}]}, "structure": {"cell": {"a": 5.057, "b": 5.091, "c": 7.16, "alpha": 107.14, "beta": 109.05, "gamma": 96.7}, "sites": [["Cr", "1a", 0, 0, 0], ["Cr", "1b", 0, 0, 0.5], ["P", "2i", 0.3268, 0.6465, 0.2621], ["O", "2i", 0.1266, 0.6833, 0.3853], ["O", "2i", 0.2592, 0.7961, 0.0993], ["O", "2i", 0.2949, 0.334, 0.1456], ["O", "2i", 0.3627, 0.2293, 0.5789], ["F", "2i", 0.1136, 0.9404, 0.7633]], "relaxed_in": "r²SCAN+U (U = 1 eV on Cr)", "starting_structure": "a calculated one from the Materials Project"}, "ground_state": {"method": "r²SCAN+U", "program": "dft", "energy_above_hull_meV_per_atom": 45}, "notes_on_the_results": {"notes": ["By their coarse meshes of k-points, the list's energies can be several meV off.", "This is the lowest state found from 19 collinear starts. The list's distances and energies, per Cr, are from rougher runs with fewer k-points, on the structure relaxed from parallel spins. With the two compared states relaxed and with the full k-points, the best other state lies 4.5 meV per Cr higher. The gap depends on the magnetic order: on the k-points of the final runs in r²SCAN+U, an order with opposed spins at +4.5 meV per Cr has a gap about 0.5 eV wider than the given order's. The list leaves out further states, from +6.5 up.", "The electrons with a U may settle in several states, and this is the lowest that a search found in this cell.", "In our tests on oxides of tetravalent or pentavalent Cr, so narrow a gap in r²SCAN with a U was typically a quarter of HSE06's. So it may be several times too narrow, though the only one that we could set against measurement was too wide."]}}